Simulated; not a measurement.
{"fragment": "BH3", "formula": "BH3", "covered_by": "Cl*, 8 in the cell, or 7.2 a nm²", "face": "Mo(321)", "about": "Part of a network of reactions for the thermal atomic layer deposition of Mo on itself. The slab was cut from the crystal at rev-vdW-DF2's lattice (a = 3.149 Å), and is 8.2 Å thick, with its lowest 45% of atoms held. It has narrow (110) terraces, between close-packed steps. In rev-vdW-DF2's tests of this slab with Cl, CO and an adatom, a finer k-mesh than the energies' moved an energy of adsorption by up to 0.02 eV (0.9%), a wider cell (where the site was the same) by 0.010 eV (0.5%), and more held layers by 0.007 eV (0.4%), where the percentages are of those energies' mean size.", "method": "Plane-wave PAW DFT in our DFT code. rev-vdW-DF2 made the structures and vibrations, from starts that learned potentials proposed, and r²SCAN+rVV10, optB88-vdW and RPBE are single points on those structures. optB88-vdW is close kin to rev-vdW-DF2, so their agreement shows little. RPBE has no dispersion, so it binds large fragments too weakly, to the slab and to each other. A star marks what is adsorbed. Energies are electronic, with no zero-point energy unless they say so. PET-MAD ran with D3 dispersion. The slab is Mo66, with its lowest 30 atoms held, in a cell of 1.11 nm² by 22.5 Å, with a dipole correction. Its k-mesh is 2×2 shifted for structures and 3×3 for energies, which are extrapolated from a Gaussian smearing of 0.2 eV. Each energy had a search for lower electronic states. rev-vdW-DF2's also tested for a magnet, and the other methods have spin only where it found one. In a bond or a structure the slab's atoms are marked (s) and the layer's (l), and z is from the slab's highest atom under the layer alone. Atoms count as bonded within 1.22 times the sum of their covalent radii plus 0.1 Å, and hollows of different stacking aren't told apart. Wavenumbers are with the slab held still, so by the reduced mass the stretch of a bond to one of its atoms is too low, by up to about half where that atom is much the lighter. The layer is held still too, so the stretch of a heavy atom's bond to one of its light atoms can be several times too low. The layer's copies are spectators, and whatever the equation names is added to them. Every structure has that same count, which stay whole on the slab but are arranged anew, and its energy is taken against the layer alone, as its own search arranged it, which needn't be the lowest way. What is added can squeeze the spectators into the rest of a small cell, which can cost more than on a wide face at this coverage. Only a metal atom that is added, bare or in a complex, may bond to spectators, and not if one of its ligands is their like. Any other bond to one counts as another species, and so as another step. Whether such a layer would form, or last at a process's temperature, isn't tested here.", "the_layer_alone_in_rev-vdW-DF2": {"copies_by_their_bonds": {"Cl to 2 Mo": 5, "Cl to 3 Mo": 3}}, "known_errors": ["Against 9 binding energies of H, O and small molecules on Ru, Rh and Ir, derived from measurements, the mean absolute error was 0.33 eV (29% of the mean size) in rev-vdW-DF2, 0.49 (43%) in r²SCAN+rVV10, 0.33 (29%) in optB88-vdW and 0.29 (25%) in RPBE. In rev-vdW-DF2, all of them were too strong. RPBE's error is mostly that of NH₃ and two alkanes, which it binds too weakly or not at all. In rev-vdW-DF2, 7 differences between them of over 0.2 eV (0.61 on average) were 25% off, and 100% had the right sign. So rev-vdW-DF2 missed our pass mark (0.2 eV and 25%, with differences under 50% off and 85% right in sign). Trends between faces are barely tested. No measured case had a halogen, a precursor or a large ligand, or was on Mo or a compound.", "That check is of clean faces. Among spectators only two values were checked, water's binding among O on Ru and CO's barrier to burning among O on Rh (with 0.44 of a layer, against the measured 0.5), and the mean absolute error was 0.18 eV (20% of the mean size) in rev-vdW-DF2, 0.33 (37%) in r²SCAN+rVV10, 0.18 (21%) in optB88-vdW and 0.27 (30%) in RPBE. These are too few for a pass.", "A lower arrangement may exist. A fragment that is no step's reactant has seldom had such a start.", "Of 161 random states and tops on covered faces, a search twice as long from another seed found one lower by over 0.1 eV for 29 (18%), by 1.12 eV at most, and only a higher one for 25. It found one for 1 of the 2 that had none.", "In 14 random cases with no spin in the narrower cells, VASP's r²SCAN+rVV10 gave the saddles' heights over their two ends within 0.008 eV of this program's on average (1.0% of their mean size), and 0.04 eV at worst."], "search": "The learned potential PET-MAD relaxed 68 starts, and then 32 changes to the lowest. Some were set aside, as it bonded to a spectator (6 starts); it broke up (2 starts). Another learned potential relaxed the lowest again. DFT relaxed 5 of the proposed structures.", "reaction": "BH3(g) → BH3*", "its_energy_eV": {"covered": {"rev-vdW-DF2": -2.35, "r²SCAN+rVV10": -2.61, "optB88-vdW": -2.04, "RPBE": -1.5, "range": "1.11 eV, 52% of their mean size (0.57 eV without RPBE)", "signs": "agree"}, "clean": {"rev-vdW-DF2": -2.88, "r²SCAN+rVV10": -3.12, "optB88-vdW": -2.64, "RPBE": -2.29}}, "rise_from_the_clean_face_eV": {"rev-vdW-DF2": 0.53, "r²SCAN+rVV10": 0.51, "optB88-vdW": 0.6, "RPBE": 0.79, "range": "0.28 eV, 46% of their mean size (0.09 eV without RPBE)", "signs": "agree"}, "in_rev-vdW-DF2": {"bonded": "B to 4 Mo; H to 1 Mo (×3)", "bonded_on_the_clean_face": "B to 4 Mo; H to 1 Mo (×3)", "bonds_to_the_slab_Å": {"B1–Mo(s)": [2.33, 2.36, 2.41, 2.45], "H2–Mo(s)": [2.01], "H3–Mo(s)": [1.9], "H4–Mo(s)": [1.97]}, "own_bonds_Å": {"B1–H2": 1.26, "B1–H3": 1.42, "B1–H4": 1.28}, "bader_charge_e": -0.78, "bader_charges_e": {"B1": 0.65, "H2": -0.51, "H3": -0.42, "H4": -0.5}, "work_function_eV": {"the_layer_alone": 5.08, "with_it": 4.95}, "wavenumbers_cm-1": "260 400 453 518 616 823 875 1086 1302 1350 1945 2069", "to_the_nearest_spectators_Å": ["H2–Cl(l) 2.71", "H3–Cl(l) 3.02", "H3–Cl(l) 3.16"], "structure_Å": "B1 0.00 0.00 0.24; H2 -0.49 -0.65 1.20; H3 -0.93 1.07 0.11; H4 0.99 0.55 0.83; Mo(s) 0.71 -1.36 -1.67; Mo(s) -1.31 0.49 -1.66; Mo(s) 1.71 1.05 -0.93; Mo(s) -1.23 -2.05 -0.04; Cl(l) -0.01 -3.21 1.97; Cl(l) -1.02 3.83 1.33; Cl(l) -3.61 1.23 1.78"}, "run_times": ["a search for a fragment's layers with the learned potential PET-MAD (84 atoms): 1,745 s on 16 vCPUs (AMD EPYC).", "anneals by molecular dynamics, and relaxations with a learned potential, and not DFT (74 atoms): 164 s on one shared H100.", "relaxations with a learned potential, and not DFT, 2 runs (74 to 78 atoms): 1 s each on one shared H100.", "rev-vdW-DF2 relaxation of a slab in our DFT code, 10 runs (74 to 78 atoms): 88 to 336 s each on 16 vCPUs (AMD EPYC, Intel Xeon).", "rev-vdW-DF2 single point on a slab in our DFT code, with a search for lower electronic states, 4 runs (74 to 78 atoms): 55 to 554 s each on 16 vCPUs (AMD EPYC, Intel Xeon).", "a search for a fragment's poses with the learned potential PET-MAD (70 atoms): 90 s on 16 vCPUs (Intel Xeon).", "a search for a fragment's poses among spectators with the learned potential PET-MAD (78 atoms): 245 s on 16 vCPUs (Intel Xeon).", "r²SCAN+rVV10 single point on a slab in our DFT code, with a search for lower electronic states, 2 runs (74 to 78 atoms): 133 to 205 s each on 16 vCPUs (AMD EPYC).", "optB88-vdW single point on a slab in our DFT code, with a search for lower electronic states, 2 runs (74 to 78 atoms): 68 to 163 s each on 16 vCPUs (Intel Xeon).", "RPBE single point on a slab in our DFT code, with a search for lower electronic states, 2 runs (74 to 78 atoms): 39 to 41 s each on 16 vCPUs (AMD EPYC).", "rev-vdW-DF2 force constants of an adsorbate by finite differences in our DFT code (78 atoms): 996 s on 16 vCPUs (Intel Xeon)."]}